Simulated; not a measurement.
{"formula": "BaIn2Ga", "space_group": "Amm2", "property": "optical response and colour of a metal", "method": {"name": "r²SCAN", "program": "dft", "known_error": "In our tests on 21 metals, its reflectance near 633 nm missed the measured one by 4 percentage points in the median, but by 19 to 28 in copper, TiN and AuAl₂, and in an earlier test by 38 in VN."}, "notes": ["The spectrum is that of independent particles, without local fields or spin–orbit coupling. The free electrons' damping isn't calculated, but taken as 0.1 eV. The transitions between bands are smeared by 0.1 eV, and their lifetimes, which would smooth peaks and dips, are left out.", "A reflectance is a flat surface's at normal incidence, and the colour is that of its mirror reflection in daylight. They and ε are means over polarisations. The film is free-standing and has that mean ε, and the sunlight is AM1.5G. The sphere is far smaller than the wavelength, and a value for a range is a mean over photon energy. The dip is the lowest clear local minimum from 390 to 750 nm, and its place is only rough.", "The lowest plasmon is taken as the first energy at which ε₁ rises through zero with an ε₂ under 2, or under 5 if that zero is sharp. The strongest peak of energy loss can lie far higher. Over 8 eV ε₁ often grazes zero, so the plasmon can be many eV wide, and another zero could have counted. Its energy hasn't been tested against measurement."], "structure": {"cell": {"a": 7.49, "b": 5.096, "c": 12.009}, "sites": [["Ba", "2a", 0, 0, 0], ["Ba", "2b", 0.5, 0, 0.1949], ["In", "2a", 0, 0, 0.2939], ["In", "2b", 0.5, 0, 0.895], ["In", "4c", 0.2999, 0, 0.4861], ["Ga", "4c", 0.1848, 0, 0.7149]], "relaxed_in": "r²SCAN", "starting_structure": "a calculated one from the Alexandria database"}, "values": {"unscreened_plasma_energy_of_free_electrons_eV": 3.66, "least_unscreened_plasma_energy_over_polarisations_eV": 3.25, "polarisation_of_plasmon_and_onset": "along a", "lowest_plasmon_eV": 10.36, "interband_onset_eV": null, "reflectance_percent": {"450 nm": 66, "550 nm": 65, "633 nm": 62, "650 nm": 61}, "permittivity_at_633_nm": {"ε1": -3.0, "ε2": 29}, "dip_in_reflectance": {"wavelength_nm": 720, "reflectance_percent": 59}, "interband_ε2": {"0.5 eV": 65, "0.75 eV": 55, "1 eV": 42, "1.25 eV": 32, "1.5 eV": 27, "2 eV": 29, "3 eV": 12, "5 eV": 3.7}, "plasmonic_quality_−ε1/ε2_at_633_nm": 0.1, "colour_CIELAB": {"L*": 84, "a*": -2, "b*": -1, "C*": 2}, "sunlight_absorbed_by_an_opaque_piece_percent": 35, "daylight_through_a_10_nm_film_percent": 16, "width_of_hyperbolic_range_eV": 0.0, "absorption_of_a_small_sphere_in_water_um2_per_um3": {"400 to 700 nm": 13, "700 to 1350 nm": 4.6}, "mean_interband_ε2_from_800_to_2500_nm": 42}, "ground_state": {"method": "r²SCAN", "program": "dft", "energy_above_hull_meV_per_atom": 127, "magnetic_order": "none"}, "notes_on_the_results": {"notes": ["The free electrons' plasma energy is 3.66 eV (3.9 along a, 3.2 along b and 3.8 along c). The plasmon is given for light polarised along a, where the crystal conducts best. That polarisation's ε₁ first rises through zero at 1.68 eV, but with an ε₂ of 23 that is too damped to count as a plasmon. The lowest zero that is sharp, or has little loss, is the plasmon at 10.36 eV.", "For light polarised along a, the ε₂ of the transitions between bands is already over 1 at 0.3 eV, the lowest energy that is looked at, so no onset is given. A clear window, in which it stays under 1 just above the plasmon, is looked for only where the plasmon lies under 5 eV.", "At 633 nm, depending on the polarisation, it reflects 62% along a, 60% along b and 62% along c, a contrast of 2 points.", "The absorption of a small sphere of it in water has no strong, clear peak between 0.5 and 5 eV, but rises to 135 μm² per μm³ by 5 eV. The sphere's plasmon needs ε₁ near −3.5 and a small ε₂.", "From 1.20 eV to 1.91 eV, ε₁ is negative for one polarisation and positive for another. But to count as hyperbolic it has to be larger in size than ε₂ in both, and no such range is 0.05 eV wide. Within that stretch it comes nearest at 1.64 eV, where ε is −2.0 + 23i along a, 4.0 + 29i along b and −4.8 + 28i along c."]}, "run_times": {"this_property": ["r²SCAN single point with independent-particle optics (8 atoms, 300 k-points, 123 bands, k·p interpolation between the k-points): 2.7 min on 4 vCPUs (AMD EPYC)."]}}